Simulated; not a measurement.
{"formula": "Zr2C", "space_group": "Pnma", "property": "electric field gradients and quadrupole couplings", "method": {"name": "r²SCAN", "program": "dft", "known_error": "In our tests on 74 crystals, 83 quadrupole couplings of various elements lay typically 10% from the measured ones, and within 25% four times in five, though small ones can be far off."}, "notes": ["The gradients are for atoms at rest. Vzz is the tensor's principal value of largest size. A coupling is the size of eQVzz/h, for the isotope's tabulated quadrupole moment Q (Stone, IAEA, INDC(NDS)-0833, 2021). A site's number counts its element's sites in the structure's order."], "caution": "Some of these results are doubtful; see the notes after them.", "values": {"sites": {"Zr1": {"Vzz_1e21_V_per_m2": 1.77, "asymmetry": 0.28, "Vzz_axis": "along c", "isotope": "91Zr", "quadrupole_coupling_size_MHz": 7.52, "highest_NQR_line_MHz": 2.22}, "Zr2": {"Vzz_1e21_V_per_m2": 14.2, "asymmetry": 0.87, "Vzz_axis": "at 87° to its shortest bond (to C)", "isotope": "91Zr", "quadrupole_coupling_size_MHz": 60.4, "highest_NQR_line_MHz": 16.3}, "C": {"Vzz_1e21_V_per_m2": 0.5, "asymmetry": 0.08}}}, "structure": {"cell": {"a": 11.012, "b": 3.394, "c": 5.564}, "sites": [["Zr", "4c", 0.0172, 0.25, 0.2377], ["Zr", "4c", 0.2317, 0.25, 0.8644], ["C", "4c", 0.3726, 0.25, 0.5582]], "relaxed_in": "r²SCAN", "starting_structure": "a calculated one from the Alexandria database"}, "ground_state": {"method": "r²SCAN", "program": "dft", "energy_above_hull_meV_per_atom": 54, "magnetic_order": "none"}, "notes_on_the_results": {"notes": ["At C, a coarser mesh of k-points may change the gradient by up to a quarter, or by 0.04 × 10²¹ V/m² where it is small.", "Where the asymmetry is near 1, Vzz's sign and axis say little.", "The remaining notes are on the crystal's structure and ground state.", "The crystal lies 54 meV per atom above another structure of this formula, one built by analogy with a form of Ti₂C, in space group Fd-3m."]}, "run_times": {"this_property": ["r²SCAN single point with electric field gradients, 2 runs (12 atoms): 9 s (462 k-points) and 13 s (832 k-points) on 16 vCPUs (AMD EPYC)."]}}